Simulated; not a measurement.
{"formula": "C2H7AsO2", "space_group": "C2/c", "property": "orbital make-up of the electronic states", "method": {"name": "r²SCAN+rVV10, with Löwdin's projections of the states", "program": "our DFT code", "known_error": "In our tests on 61 crystals, our DFT code and VASP agreed within 0.05 eV on a centre and 1 point on a share nine times in ten, but another choice of orbitals often changes a share by 10 to 60% of itself, and typically moves a centre by 0.1 eV, or by 0.3 for an early metal's d and 0.7 for a metal's p."}, "notes": ["Our DFT code projects the states on free atoms' orbitals, made orthogonal by Löwdin's method, and our own script averages over energy, so counts and shares are approximate.", "A shell's centre is the mean energy of the middle 80% of its filled states, over all its element's atoms, and its marks are the means around their 10% and 90% points. Its count includes its share of the bonds, so a formally empty shell has one too.", "Energies are from the valence-band top, and states are counted down to −12 eV, or −17 for As 4s. A shell may have gaps between its marks, so its centre is a mean and needn't be a level. Weight in a distant band can pull a mark far out, and the centre too.", "The shares of the highest filled and the lowest empty state are means over any states that are degenerate with them. Those within 0.3 eV can differ, since a flatter band nearby can outweigh that state.", "The remaining notes are on the crystal's structure and ground state.", "In a crystal of molecules, the gap in r²SCAN+rVV10 was typically 35 to 45% narrower than by G₀W₀ in our tests."], "caution": "Some of these results are doubtful; see the notes after them.", "values": {"filled_shells": {"C 2p": {"electrons_per_atom": 3.5, "centre_eV": -3.85, "lower_mark_eV": -5.5, "upper_mark_eV": -1.6}, "H 1s": {"electrons_per_atom": 0.6, "centre_eV": -5.06, "lower_mark_eV": -11.0, "upper_mark_eV": -2.9}, "As 4s": {"electrons_per_atom": 0.8, "centre_eV": -9.26, "lower_mark_eV": -12.9, "upper_mark_eV": -6.5}, "As 4p": {"electrons_per_atom": 1.7, "centre_eV": -4.16, "lower_mark_eV": -9.6, "upper_mark_eV": -2.3}, "O 2p": {"electrons_per_atom": 5.0, "centre_eV": -2.01, "lower_mark_eV": -6.1, "upper_mark_eV": -0.2}}, "shares_within_0.3_eV_of_the_valence_band_top_percent": {"O 2p": 78, "C 2p": 17, "H 1s": 1, "As 4p": 1, "the rest": 3}, "shares_within_0.3_eV_of_the_conduction_band_bottom_percent": {"H 1s": 32, "As 4s": 15, "O 2p": 7, "C 2p": 4, "As 4p": 3, "the rest": 39}, "shares_of_the_highest_filled_state_percent": {"O 2p": 70, "C 2p": 24, "H 1s": 2, "As 4p": 1, "the rest": 3}, "shares_of_the_lowest_empty_state_percent": {"H 1s": 34, "As 4s": 15, "O 2p": 6, "C 2p": 3, "As 4p": 2, "the rest": 40}}, "structure": {"cell": {"a": 15.417, "b": 6.334, "c": 11.311, "beta": 126.17}, "sites": [["C", "8f", 0.0869, 0.1571, 0.4534], ["C", "8f", 0.1137, 0.2931, 0.7441], ["H", "8f", 0.0012, 0.1931, 0.3881], ["H", "8f", 0.0278, 0.3244, 0.6767], ["H", "8f", 0.1014, -0.0071, 0.4894], ["H", "8f", 0.1202, 0.1892, 0.3926], ["H", "8f", 0.1322, 0.131, 0.7839], ["H", "8f", 0.1572, 0.3159, 0.1398], ["H", "8f", 0.1571, 0.4043, 0.8348], ["As", "8f", 0.1609, 0.3319, 0.6231], ["O", "8f", 0.1246, 0.4148, 0.0509], ["O", "8f", 0.2058, 0.1948, 0.28]], "relaxed_in": "r²SCAN+rVV10", "starting_structure": "a measured one from the Crystallography Open Database"}, "ground_state": {"method": "r²SCAN+rVV10", "program": "our DFT code", "energy_above_hull_meV_per_atom": 133, "magnetic_order": "none"}, "notes_on_the_results": {"notes": ["What a shell has below the lowest energy that is counted, as in the 2s bands of N, O and F, is left out, so its count can be short. That limit may run through a band here, so the marks and centres of H 1s may depend on it.", "The rest of the states lies in shells that aren't named, such as most elements' outer s, or in no orbital, as between the atoms. At the lowest empty state it is so large that the named shells are a poor description."]}, "run_times": {"this_property": ["Our DFT code, r²SCAN+rVV10 single point with density of states (48 atoms, 5×5×5 k-mesh, 10×10×10 k-mesh for the density of states): 1.9 min on 16 vCPUs (AMD EPYC)."]}}